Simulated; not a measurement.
{"material": "Cu₃Au(111) on Mo-ended MoB₂(0001) (rhombohedral MoB₂ structure)", "family": "metal films on borides", "design": {"metal": "Cu3Au(111)", "substrate": "MoB2(0001):Mo"}, "interface": "Cu₃Au(111) on Mo-ended MoB₂(0001) (rhombohedral MoB₂ structure)", "metal_structure": "L1₂", "model": "A clean film on a clean face, at 0 K. It is strained to a common cell with at least six of its atoms to a layer, and never to a smaller one or a multiple of that, even where the two lattices match, so it usually meets the face at many different sites. The work of adhesion is the work to part them, or twice the metal's surface energy if that is less. The contact angle follows from it by the Young–Dupré equation.", "method": "r²SCAN+rVV10 with PAW at 450 eV, in the DFT code. The learned potential PET-MAD searched for the face's reconstruction and the film's placing, and DFT relaxed the lowest that it found, with the ceramic's lower half held and the film's outer layers rigid. There is no dipole correction. Each material's crystal and surface energy, and an insulator's band edges, were calculated once beforehand, and aren't among this design's timed runs.", "check_against_measurements": {"summary": "The work of adhesion was compared with published wetting, mostly read at second hand (Samsonov 1973, Passerone 2006 and 2007, and others). Nearly all is of liquid drops, whose works were divided by 0.78, the median ratio of the liquids' measured tensions to the calculated surface energies. On 18 pairs, changes were 1.21 J/m² off, against 1.36 for predicting none. All 18 were calculated to wet fully, though 13 were measured at over 90°, perhaps on oxidised faces. Each value is then twice the metal's surface energy, whatever the substrate. With one disputed pair, Cu on TiB₂, the method is no better than predicting no change. The height is unchecked. Those pairs are all on TiB₂, ZrB₂ and HfB₂, so the other borides are unchecked, as are films of Sb, Bi and compounds.", "properties": {"work of adhesion": {"bar": "missed, with an error in a change of 1.21 J/m² where at most 0.45 was allowed, and 55% of signs right where 80% were needed", "least_change_taken_as_resolved": "1.3 J/m²"}}}, "known_limit": "The work to part is the strained film's, while the metal's surface energy is the unstrained one. The contact angle, the cap on the work of adhesion and any interface energy therefore mix the two, and may be biased where the strain changes the film's area by over 5%, as it does in this cell. The size of that bias wasn't calculated.", "warnings": ["This face's ending names its highest atoms, or an ionic crystal's highest cation, which needn't make up its whole outer plane.", "The film is perfectly ordered, and none of its elements is let gather at a face. Its contact angle is only formal."], "work_of_adhesion_J_per_m2": 3.26, "work_to_part_J_per_m2": 3.71, "work_to_part_before_sides_relax_J_per_m2": 4.2, "work_to_part_by_PET_MAD_J_per_m2": 3.33, "given_back_as_sides_relax_J_per_m2": {"film": 0.39, "ceramic": 0.1}, "contact_angle_degrees": 0, "metal_surface_energy_J_per_m2": 1.63, "ceramic_surface_energy_mean_of_both_faces_J_per_m2": 3.67, "first_layer_above_highest_ceramic_atom_angstrom": 2.14, "first_layer_to_nearest_ceramic_atom": {"Au–B": {"least_angstrom": 3.68, "mean_angstrom": 3.83, "film_atoms": 4, "film_atoms_near_the_least": 3, "near_means_within_angstrom": 0.35}, "Au–Mo": {"least_angstrom": 2.61, "mean_angstrom": 2.69, "film_atoms": 4, "film_atoms_near_the_least": 4, "near_means_within_angstrom": 0.35}, "Cu–B": {"least_angstrom": 3.56, "mean_angstrom": 3.79, "film_atoms": 12, "film_atoms_near_the_least": 9, "near_means_within_angstrom": 0.35}, "Cu–Mo": {"least_angstrom": 2.5, "mean_angstrom": 2.62, "film_atoms": 12, "film_atoms_near_the_least": 12, "near_means_within_angstrom": 0.35}}, "in_the_top_angstrom_of_a_cell_of_the_bare_face": "1 Mo", "area_angstrom2": 102.0, "film_principal_strains": [0.0325, 0.0325], "angle_as_laid_between_film_shortest_in_plane_bond_and_face_shortest_repeat_degrees": 13.9, "k_mesh": [3, 3, 1], "crystals": ["MoB₂ is indexed in R-3m, with a = 3.010 Å, c = 20.848 Å, as DFT relaxed it. It started from the Materials Project's entry mp-2331, which PET-MAD relaxed first.", "Cu₃Au is indexed in Pm-3m, with a = 3.716 Å, as DFT relaxed it. It started from the Crystallography Open Database's entry 9013496, which PET-MAD relaxed first."], "structure_relaxed_by_PET_MAD": {"cell_angstrom": [[-10.534, 2.606, 0.0], [3.01, -10.426, 0.0], [0.0, 0.0, 31.935]], "elements": ["B", "B", "B", "B", "B", "B", "B", "B", "B", "B", "B", "B", "B", "B", "B", "B", "B", "B", "B", "B", "B", "B", "B", "B", "B", "B", "Mo", "Mo", "Mo", "Mo", "Mo", "Mo", "Mo", "Mo", "Mo", "Mo", "Mo", "Mo", "Mo", "B", "B", "B", "B", "B", "B", "B", "B", "B", "B", "B", "B", "B", "B", "B", "B", "B", "B", "B", "B", "B", "B", "B", "B", "B", "B", "Mo", "Mo", "Mo", "Mo", "Mo", "Mo", "Mo", "Mo", "Mo", "Mo", "Mo", "Mo", "Mo", "B", "B", "B", "B", "B", "B", "B", "B", "B", "B", "B", "B", "B", "B", "B", "B", "B", "B", "B", "B", "B", "B", "B", "B", "B", "B", "Mo", "Mo", "Mo", "Mo", "Mo", "Mo", "Mo", "Mo", "Mo", "Mo", "Mo", "Mo", "Mo", "B", "B", "B", "B", "B", "B", "B", "B", "B", "B", "B", "B", "B", "B", "B", "B", "B", "B", "B", "B", "B", "B", "B", "B", "B", "B", "Mo", "Mo", "Mo", "Mo", "Mo", "Mo", "Mo", "Mo", "Mo", "Mo", "Mo", "Mo", "Mo", "Cu", "Cu", "Cu", "Cu", "Cu", "Cu", "Cu", "Cu", "Cu", "Cu", "Cu", "Cu", "Au", "Au", "Au", "Au", "Cu", "Cu", "Cu", "Cu", "Cu", "Cu", "Cu", "Cu", "Cu", "Cu", "Cu", "Cu", "Au", "Au", "Au", "Au", "Cu", "Cu", "Cu", "Cu", "Cu", "Cu", "Cu", "Cu", "Cu", "Cu", "Cu", "Cu", "Au", "Au", "Au", "Au", "Cu", "Cu", "Cu", "Cu", "Cu", "Cu", "Cu", "Cu", "Cu", "Cu", "Cu", "Cu", "Au", "Au", "Au", "Au"], "positions_angstrom": [[-3.009, -6.948, 5.5], [-4.514, -4.341, 5.5], [-6.018, -1.735, 5.5], [-7.523, 0.872, 5.5], [0.001, -6.948, 5.5], [-1.504, -4.341, 5.5], [-3.009, -1.735, 5.5], [-4.514, 0.872, 5.5], [-7.523, -4.341, 5.5], [-9.028, -1.735, 5.5], [0.001, -1.735, 5.5], [1.506, -9.554, 5.5], [-6.018, -6.948, 5.5], [-4.514, -7.816, 5.51], [-6.018, -5.21, 5.51], [-7.523, -2.603, 5.51], [-9.028, 0.003, 5.51], [-1.504, -7.816, 5.51], [-3.009, -5.21, 5.51], [-4.514, -2.603, 5.51], [-6.018, 0.003, 5.51], [1.506, -7.816, 5.51], [0.001, -5.21, 5.51], [-1.504, -2.603, 5.51], [-3.009, 0.003, 5.51], [-7.523, -7.816, 5.51], [-4.514, -6.079, 7.093], [-6.019, -3.473, 7.093], [-7.524, -0.866, 7.093], [-9.028, 1.74, 7.093], [-1.504, -6.079, 7.093], [-3.009, -3.473, 7.093], [-4.514, -0.866, 7.093], [-3.009, -8.686, 7.093], [1.505, -6.079, 7.093], [0.0, -3.473, 7.093], [-1.504, -0.866, 7.093], [0.0, -8.686, 7.093], [-7.524, -6.079, 7.093], [-4.514, -7.818, 8.689], [-6.019, -5.212, 8.689], [-7.524, -2.605, 8.689], [-9.029, 0.001, 8.689], [-1.505, -7.818, 8.689], [-3.01, -5.212, 8.689], [-4.514, -2.605, 8.689], [-6.019, 0.001, 8.689], [1.505, -7.818, 8.689], [0.0, -5.212, 8.689], [-1.505, -2.605, 8.689], [-3.01, 0.001, 8.689], [-7.524, -7.818, 8.689], [-4.513, -6.08, 9.286], [-6.018, -3.474, 9.286], [-7.523, -0.868, 9.286], [-9.028, 1.739, 9.286], [-1.504, -6.08, 9.286], [-3.008, -3.474, 9.286], [-4.513, -0.868, 9.286], [-3.008, -8.687, 9.286], [1.506, -6.08, 9.286], [0.001, -3.474, 9.286], [-1.504, -0.868, 9.286], [0.001, -8.687, 9.286], [-7.523, -6.08, 9.286], [-4.514, -7.819, 10.894], [-6.019, -5.213, 10.894], [-7.524, -2.606, 10.894], [-9.029, -0.0, 10.894], [-1.505, -7.819, 10.894], [-3.01, -5.213, 10.894], [-4.514, -2.606, 10.894], [-6.019, 0.0, 10.894], [1.505, -7.819, 10.894], [0.0, -5.213, 10.894], [-1.505, -2.606, 10.894], [-3.01, 0.0, 10.894], [0.0, 0.0, 10.894], [-4.517, -6.085, 12.441], [-6.021, -3.471, 12.446], [-7.523, -0.87, 12.452], [-9.03, 1.732, 12.447], [-1.502, -6.086, 12.443], [-3.01, -3.475, 12.441], [-4.517, -0.867, 12.45], [-3.012, -8.692, 12.447], [1.509, -6.082, 12.449], [0.004, -3.479, 12.445], [-1.506, -0.87, 12.445], [0.0, -8.69, 12.448], [-7.526, -6.083, 12.445], [-3.011, -6.955, 12.488], [-4.516, -4.342, 12.486], [-6.02, -1.734, 12.501], [-7.525, 0.866, 12.499], [0.004, -6.953, 12.493], [-1.501, -4.346, 12.486], [-3.011, -1.735, 12.492], [-4.516, 0.868, 12.498], [-7.523, -4.341, 12.496], [-9.023, -1.74, 12.499], [0.001, -1.742, 12.493], [1.504, -9.558, 12.496], [-6.022, -6.954, 12.49], [-4.522, -7.821, 14.04], [-6.021, -5.209, 14.028], [-7.515, -2.6, 14.065], [-9.027, -0.011, 14.053], [-1.506, -7.823, 14.037], [-3.01, -5.216, 14.015], [-4.511, -2.599, 14.038], [-6.025, 0.007, 14.061], [1.511, -7.819, 14.045], [0.008, -5.221, 14.036], [-1.503, -2.612, 14.031], [-3.012, 0.001, 14.05], [-7.526, -7.826, 14.037], [-3.027, -6.955, 15.616], [-4.515, -4.336, 15.612], [-6.016, -1.714, 15.676], [-7.547, 0.871, 15.672], [0.005, -6.964, 15.632], [-1.504, -4.358, 15.604], [-3.001, -1.738, 15.634], [-4.528, 0.882, 15.658], [-7.513, -4.326, 15.647], [-9.016, -1.754, 15.68], [-0.009, -1.765, 15.634], [1.501, -9.562, 15.637], [-6.034, -6.948, 15.621], [-4.539, -7.795, 16.277], [-6.008, -5.204, 16.25], [-7.494, -2.593, 16.33], [-9.042, -0.038, 16.304], [-1.526, -7.814, 16.271], [-3.021, -5.216, 16.226], [-4.493, -2.61, 16.269], [-6.05, 0.04, 16.315], [1.525, -7.818, 16.287], [-0.0, -5.24, 16.266], [-1.518, -2.642, 16.26], [-3.014, 0.008, 16.294], [2.994, -10.46, 16.269], [-3.004, -6.871, 17.77], [-4.486, -4.369, 17.767], [-5.787, -1.624, 17.834], [-7.708, 0.994, 17.83], [-0.011, -6.983, 17.787], [-1.531, -4.438, 17.755], [-2.988, -1.746, 17.805], [-4.519, 0.903, 17.827], [-7.445, -4.373, 17.811], [-9.086, -1.876, 17.848], [-0.028, -1.81, 17.784], [1.545, -9.556, 17.792], [-6.122, -6.892, 17.779], [-8.824, -4.056, 19.999], [-9.808, 1.834, 19.993], [-3.017, -5.18, 19.997], [-4.225, -0.468, 20.114], [-7.64, -6.286, 20.078], [-8.932, -0.401, 20.071], [-2.181, -7.866, 20.049], [-4.019, -2.86, 19.963], [-5.833, -4.661, 20.047], [-6.515, 0.3, 19.947], [-0.616, -5.742, 20.043], [-1.804, -0.646, 19.998], [0.206, -8.664, 20.084], [-1.119, -3.105, 20.074], [-4.662, -7.225, 20.043], [-7.071, -2.273, 20.051], [-0.768, -7.356, 22.179], [-2.424, -2.163, 22.124], [-6.027, -6.2, 22.157], [-7.55, -0.875, 22.199], [-3.057, 0.393, 22.238], [-1.575, -4.709, 22.189], [-8.297, 1.652, 22.101], [-6.875, -3.586, 22.215], [1.747, -8.043, 22.208], [0.269, -2.79, 22.23], [-3.389, -6.769, 22.212], [-5.088, -1.638, 22.143], [-5.633, 1.053, 22.196], [-4.23, -4.198, 22.168], [-0.446, -0.208, 22.203], [1.056, -5.357, 22.135], [1.442, -9.583, 24.29], [-0.063, -4.37, 24.29], [-3.825, -8.28, 24.29], [-5.33, -3.067, 24.29], [0.689, -6.977, 24.29], [-0.816, -1.764, 24.29], [-4.578, -5.674, 24.29], [-6.082, -0.461, 24.29], [-1.192, -8.932, 24.29], [-2.697, -3.719, 24.29], [-6.459, -7.628, 24.29], [-7.964, -2.416, 24.29], [-7.211, -5.022, 24.29], [-8.716, 0.191, 24.29], [-1.944, -6.325, 24.29], [-3.449, -1.112, 24.29], [-8.34, -3.936, 26.435], [-9.844, 1.277, 26.435], [-3.073, -5.239, 26.435], [-4.578, -0.026, 26.435], [-7.587, -6.542, 26.435], [-9.092, -1.33, 26.435], [-2.321, -7.846, 26.435], [-3.825, -2.633, 26.435], [-5.706, -4.588, 26.435], [-7.211, 0.625, 26.435], [-0.44, -5.891, 26.435], [-1.944, -0.678, 26.435], [0.313, -8.497, 26.435], [-1.192, -3.284, 26.435], [-4.954, -7.194, 26.435], [-6.459, -1.981, 26.435]]}, "structure_relaxed_by_DFT": {"cell_angstrom": [[-10.534, 2.606, 0.0], [3.01, -10.426, 0.0], [0.0, 0.0, 31.935]], "elements": ["B", "B", "B", "B", "B", "B", "B", "B", "B", "B", "B", "B", "B", "B", "B", "B", "B", "B", "B", "B", "B", "B", "B", "B", "B", "B", "Mo", "Mo", "Mo", "Mo", "Mo", "Mo", "Mo", "Mo", "Mo", "Mo", "Mo", "Mo", "Mo", "B", "B", "B", "B", "B", "B", "B", "B", "B", "B", "B", "B", "B", "B", "B", "B", "B", "B", "B", "B", "B", "B", "B", "B", "B", "B", "Mo", "Mo", "Mo", "Mo", "Mo", "Mo", "Mo", "Mo", "Mo", "Mo", "Mo", "Mo", "Mo", "B", "B", "B", "B", "B", "B", "B", "B", "B", "B", "B", "B", "B", "B", "B", "B", "B", "B", "B", "B", "B", "B", "B", "B", "B", "B", "Mo", "Mo", "Mo", "Mo", "Mo", "Mo", "Mo", "Mo", "Mo", "Mo", "Mo", "Mo", "Mo", "B", "B", "B", "B", "B", "B", "B", "B", "B", "B", "B", "B", "B", "B", "B", "B", "B", "B", "B", "B", "B", "B", "B", "B", "B", "B", "Mo", "Mo", "Mo", "Mo", "Mo", "Mo", "Mo", "Mo", "Mo", "Mo", "Mo", "Mo", "Mo", "Cu", "Cu", "Cu", "Cu", "Cu", "Cu", "Cu", "Cu", "Cu", "Cu", "Cu", "Cu", "Au", "Au", "Au", "Au", "Cu", "Cu", "Cu", "Cu", "Cu", "Cu", "Cu", "Cu", "Cu", "Cu", "Cu", "Cu", "Au", "Au", "Au", "Au", "Cu", "Cu", "Cu", "Cu", "Cu", "Cu", "Cu", "Cu", "Cu", "Cu", "Cu", "Cu", "Au", "Au", "Au", "Au", "Cu", "Cu", "Cu", "Cu", "Cu", "Cu", "Cu", "Cu", "Cu", "Cu", "Cu", "Cu", "Au", "Au", "Au", "Au"], "positions_angstrom": [[-3.009, -6.948, 5.5], [-4.514, -4.341, 5.5], [-6.018, -1.735, 5.5], [-7.523, 0.872, 5.5], [0.001, -6.948, 5.5], [-1.504, -4.341, 5.5], [-3.009, -1.735, 5.5], [-4.514, 0.872, 5.5], [-7.523, -4.341, 5.5], [-9.028, -1.735, 5.5], [0.001, -1.735, 5.5], [1.506, -9.554, 5.5], [-6.018, -6.948, 5.5], [-4.514, -7.816, 5.51], [-6.018, -5.21, 5.51], [-7.523, -2.603, 5.51], [-9.028, 0.003, 5.51], [-1.504, -7.816, 5.51], [-3.009, -5.21, 5.51], [-4.514, -2.603, 5.51], [-6.018, 0.003, 5.51], [1.506, -7.816, 5.51], [0.001, -5.21, 5.51], [-1.504, -2.603, 5.51], [-3.009, 0.003, 5.51], [-7.523, -7.816, 5.51], [-4.514, -6.079, 7.093], [-6.019, -3.473, 7.093], [-7.524, -0.866, 7.093], [-9.028, 1.74, 7.093], [-1.504, -6.079, 7.093], [-3.009, -3.473, 7.093], [-4.514, -0.866, 7.093], [-3.009, -8.686, 7.093], [1.505, -6.079, 7.093], [0.0, -3.473, 7.093], [-1.504, -0.866, 7.093], [0.0, -8.686, 7.093], [-7.524, -6.079, 7.093], [-4.514, -7.818, 8.689], [-6.019, -5.212, 8.689], [-7.524, -2.605, 8.689], [-9.029, 0.001, 8.689], [-1.505, -7.818, 8.689], [-3.01, -5.212, 8.689], [-4.514, -2.605, 8.689], [-6.019, 0.001, 8.689], [1.505, -7.818, 8.689], [0.0, -5.212, 8.689], [-1.505, -2.605, 8.689], [-3.01, 0.001, 8.689], [-7.524, -7.818, 8.689], [-4.513, -6.08, 9.286], [-6.018, -3.474, 9.286], [-7.523, -0.868, 9.286], [-9.028, 1.739, 9.286], [-1.504, -6.08, 9.286], [-3.008, -3.474, 9.286], [-4.513, -0.868, 9.286], [-3.008, -8.687, 9.286], [1.506, -6.08, 9.286], [0.001, -3.474, 9.286], [-1.504, -0.868, 9.286], [0.001, -8.687, 9.286], [-7.523, -6.08, 9.286], [-4.514, -7.819, 10.894], [-6.019, -5.213, 10.894], [-7.524, -2.606, 10.894], [-9.029, 0.0, 10.894], [-1.505, -7.819, 10.894], [-3.01, -5.213, 10.894], [-4.514, -2.606, 10.894], [-6.019, 0.0, 10.894], [1.505, -7.819, 10.894], [0.0, -5.213, 10.894], [-1.505, -2.606, 10.894], [-3.01, 0.0, 10.894], [0.0, 0.0, 10.894], [-4.518, -6.084, 12.429], [-6.022, -3.471, 12.438], [-7.524, -0.868, 12.441], [-9.031, 1.733, 12.44], [-1.502, -6.082, 12.434], [-3.012, -3.472, 12.429], [-4.519, -0.865, 12.444], [-3.012, -8.689, 12.437], [1.509, -6.082, 12.441], [0.002, -3.477, 12.439], [-1.509, -0.869, 12.436], [0.0, -8.689, 12.44], [-7.526, -6.083, 12.438], [-3.011, -6.952, 12.487], [-4.517, -4.342, 12.487], [-6.02, -1.734, 12.502], [-7.527, 0.868, 12.501], [0.003, -6.952, 12.492], [-1.504, -4.345, 12.487], [-3.012, -1.735, 12.491], [-4.517, 0.87, 12.495], [-7.523, -4.342, 12.495], [-9.025, -1.74, 12.502], [-0.002, -1.742, 12.493], [1.503, -9.558, 12.494], [-6.023, -6.952, 12.488], [-4.524, -7.814, 14.04], [-6.02, -5.208, 14.032], [-7.517, -2.599, 14.068], [-9.03, -0.01, 14.052], [-1.51, -7.82, 14.038], [-3.012, -5.214, 14.017], [-4.511, -2.602, 14.038], [-6.031, 0.009, 14.058], [1.508, -7.817, 14.05], [0.004, -5.22, 14.037], [-1.507, -2.614, 14.039], [-3.015, 0.001, 14.055], [-7.527, -7.828, 14.038], [-3.029, -6.952, 15.636], [-4.512, -4.334, 15.641], [-6.012, -1.709, 15.702], [-7.552, 0.875, 15.7], [0.008, -6.965, 15.665], [-1.503, -4.363, 15.633], [-3.002, -1.737, 15.677], [-4.53, 0.879, 15.687], [-7.513, -4.323, 15.682], [-9.012, -1.755, 15.717], [-0.004, -1.763, 15.665], [1.501, -9.564, 15.676], [-6.04, -6.948, 15.656], [-4.541, -7.786, 16.284], [-6.007, -5.202, 16.26], [-7.496, -2.591, 16.345], [-9.043, -0.026, 16.322], [-1.528, -7.806, 16.273], [-3.02, -5.213, 16.237], [-4.491, -2.61, 16.284], [-6.05, 0.04, 16.324], [1.52, -7.818, 16.306], [-0.002, -5.244, 16.282], [-1.518, -2.645, 16.272], [-3.022, 0.0, 16.316], [2.999, -10.454, 16.284], [-3.028, -6.885, 17.764], [-4.485, -4.36, 17.769], [-5.813, -1.637, 17.825], [-7.657, 0.989, 17.824], [-0.05, -7.004, 17.796], [-1.525, -4.455, 17.756], [-2.962, -1.764, 17.826], [-4.537, 0.93, 17.826], [-7.436, -4.368, 17.819], [-9.082, -1.837, 17.845], [-0.046, -1.81, 17.792], [1.536, -9.573, 17.802], [-6.12, -6.871, 17.794], [-8.868, -4.075, 19.937], [-9.797, 1.863, 19.944], [-3.026, -5.177, 19.941], [-4.146, -0.487, 20.051], [-7.663, -6.292, 20.033], [-8.898, -0.335, 19.994], [-2.141, -7.825, 20.005], [-4.132, -2.861, 19.915], [-5.835, -4.73, 20.005], [-6.424, 0.224, 19.862], [-0.614, -5.721, 20.013], [-1.744, -0.648, 19.962], [0.205, -8.69, 20.06], [-1.13, -3.109, 20.032], [-4.635, -7.275, 20.009], [-7.119, -2.304, 19.989], [-0.76, -7.344, 22.094], [-2.456, -2.155, 22.018], [-6.02, -6.211, 22.075], [-7.536, -0.858, 22.105], [-3.049, 0.382, 22.164], [-1.573, -4.7, 22.115], [-8.298, 1.645, 22.03], [-6.859, -3.582, 22.134], [1.76, -8.033, 22.117], [0.286, -2.785, 22.137], [-3.37, -6.753, 22.127], [-5.098, -1.627, 22.036], [-5.624, 1.066, 22.095], [-4.231, -4.203, 22.088], [-0.443, -0.206, 22.129], [1.071, -5.343, 22.044], [1.446, -9.583, 24.171], [-0.059, -4.37, 24.171], [-3.821, -8.28, 24.171], [-5.326, -3.067, 24.171], [0.694, -6.976, 24.171], [-0.811, -1.764, 24.171], [-4.573, -5.673, 24.171], [-6.078, -0.46, 24.171], [-1.188, -8.931, 24.171], [-2.692, -3.718, 24.171], [-6.454, -7.628, 24.171], [-7.959, -2.415, 24.171], [-7.207, -5.022, 24.171], [-8.712, 0.191, 24.171], [-1.94, -6.325, 24.171], [-3.445, -1.112, 24.171], [-8.335, -3.936, 26.316], [-9.84, 1.277, 26.316], [-3.068, -5.239, 26.316], [-4.573, -0.026, 26.316], [-7.583, -6.542, 26.316], [-9.088, -1.329, 26.316], [-2.316, -7.845, 26.316], [-3.821, -2.632, 26.316], [-5.702, -4.587, 26.316], [-7.207, 0.626, 26.316], [-0.435, -5.89, 26.316], [-1.94, -0.678, 26.316], [0.317, -8.497, 26.316], [-1.188, -3.284, 26.316], [-4.95, -7.194, 26.316], [-6.454, -1.981, 26.316]]}, "work_of_adhesion_is_capped": "The calculated work to part is larger than the metal's own work of cohesion, so the work of adhesion is the latter. The work to part is the interface's, and a margin of under about 0.1 J/m² doesn't settle which would break first.", "run_times": ["search of a film's placings with PET-MAD (220 atoms): 164 s on 16 vCPUs (AMD EPYC).", "r²SCAN+rVV10 relaxation of a slab, 5 runs (64 to 220 atoms): 145 to 1,145 s each on 16 vCPUs (Intel Xeon)."]}